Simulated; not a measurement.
{"reaction": "W(C2Me2)(CO)5 → W(C2Me2)(CO)4 + CO", "what": "Loss of CO from (2-butyne)pentacarbonyltungsten as a neutral molecule, in the gas", "ligands": {"C2Me2": "2-butyne", "CO": "carbonyl"}, "about": "Each species is calculated as one uncharged molecule in vacuum, in its lowest form found, whatever its form in a real solid, liquid or vapour. Molecules are chosen to fill series, and some have never been made.", "series": ["Loss of CO from M(C2Me2)(CO)5 as a neutral molecule, in the gas", "Loss of CO from W(CO)5Z (Z neutral) as a neutral molecule, in the gas"], "method": {"program": "The DFT code, in Gaussian basis sets, with all electrons and scalar relativity (X2C).", "structures": "Shapes, conformers and spins were searched with the learned potential OrbMol-v2. The lowest few of each spin were then relaxed in PBE0-D3(BJ), which also gave the harmonic vibrations. That used x2c-TZVPPall on C and H, and the energies' basis on other atoms.", "energies": "Single points on those structures, each with a search for lower electronic states, in x2c-TZVPPall (quadruple zeta from K on) with added diffuse functions, and with no counterpoise correction. Open shells are unrestricted, and so is a singlet where that lowers it. Each species has the spin that is lowest in ωB97M-V, which is the main method. ωB97M(2) is a double hybrid. Its second-order term can fail badly for a partly filled d shell, above all in the first row.", "CCSD(T)": "On restricted Hartree–Fock orbitals, in x2c-TZVPPall, plus MP2's change on going to x2c-QZVPPall with added diffuse functions. Hf to Hg instead have cc-pwCVTZ-PP and cc-pwCVQZ-PP, with core potentials. The valence is correlated, with any shells just under it, and the rest is frozen. It isn't extrapolated to a complete basis.", "thermal_terms": "An ideal gas at 1 bar, of rigid rotors with PBE0-D3(BJ)'s unscaled harmonic vibrations. The entropy of modes under about 100 cm⁻¹ is damped by Grimme's formula. Only one conformer counts, so entropies and free energies of floppy molecules are rough. All the methods share these terms, and the spin–orbit shift.", "charges_and_bond_orders": "Intrinsic charges and spin populations come from the DFT code's own form of intrinsic atomic orbitals, and bond orders are Wiberg–Mayer indices in similar orbitals.", "spin_orbit_coupling": "Its shift is that of self-consistent two-component PBE0, in a triple-zeta basis with spin–orbit core potentials on heavy atoms. A light degenerate radical has its first-order lowering instead, and a free F, Cl or Br atom has its hydride's shift plus that lowering (an atom's from the DFT code's built-in PBE atom)."}, "check_against_measurements": "On 25 measured binding enthalpies of neutral ligands (mostly CO on transition metals, and amines and ethers on group 13), ωB97M-V is off by a mean of 13 kJ/mol (12%), and misses the marks that were set beforehand. Its changes between like molecules are 52% off, and 23 of the 27 clear ones have the right sign. The other methods' mean errors are PBE0-D3(BJ) 14% (a miss), r²SCAN-D4 17% (a miss), ωB97M(2) 27% (a miss), CCSD(T) 9.9% on 18. CCSD(T)'s leaves out 2 cases with a free Cu atom or opposed spins, withheld by a rule made after this check showed that such values can be far off.", "check_of_the_search": "Of 139 random reactions that were searched again, with 2.5 times the effort and other random starts, 0 of 263 species and 2 of 32 saddles came out over 4 kJ/mol lower. The largest fall in a barrier was 41 kJ/mol (13%). The reaction enthalpies moved by a mean of 0.1 kJ/mol (0.04%). That leaves out 1 whose repeat hadn't ended.", "products_less_reactants": {"enthalpy_at_298_K_kJ_per_mol": {"ωB97M-V": 63.5, "PBE0-D3(BJ)": 84.5, "r²SCAN-D4": 95.1, "ωB97M(2)": 81.1, "CCSD(T)": 76.7}, "agreement": "The 5 values agree on its sign. They span 32 kJ/mol, or 50% of ωB97M-V's.", "its_parts_kJ_per_mol": {"ωB97M-V electronic energy": 70.5, "spin–orbit shift": -0.8, "PBE0-D3(BJ) zero-point energy": -7.9, "heating to 298 K": 1.7}, "PBE0-D3(BJ)_entropy_at_298_K_J_per_mol_K": 144, "ωB97M-V_Gibbs_energy_at_1_bar_kJ_per_mol": {"298 K": 20, "500 K": -9, "700 K": -37}, "D3(BJ)_dispersion's_part_of_PBE0's_value_kJ_per_mol": 9.9}, "the_broken_bond_in_PBE0-D3(BJ)": {"ligand": "CO", "distances_Å": {"W–C": 2.039}, "bond_order": 0.84, "relaxed_force_constant_N_per_m": 240, "ligand's_intrinsic_charge_e": -0.06, "ligand's_Bader_charge_e": -0.29, "electronic_energy_to_part_the_unrelaxed_fragments_kJ_per_mol": 208, "their_relaxation_afterwards_kJ_per_mol": {"the rest": -115, "the ligand": -2}}, "ceilings_on_the_rate": {"method": "A rough ceiling, as no path was searched: the equilibrium constant, times the rate at which the two products would rejoin if every collision of hard spheres 5 Å across did so, and at most kT/h. A barrier to rejoining, a change of spin or the need to line up makes the real rate lower, perhaps by powers of ten. It's the forward rate alone, in the high-pressure limit, so a small molecule at a reactor's pressure can be far slower, and a surface far faster. The rates aren't checked against measurements, and an error of 10 kJ/mol changes one 8-fold at 300 °C. The methods share their entropies, whose error can be tenfold too, and isn't in the spread.", "200 °C": {"log10_of_the_rate_per_s": {"ωB97M-V": 10.4, "PBE0-D3(BJ)": 8.1, "r²SCAN-D4": 6.9, "ωB97M(2)": 8.5, "CCSD(T)": 8.9}, "spread_across_methods_in_powers_of_ten": 3.5, "in_ωB97M-V": {"set_by": "the products' parting", "ΔH_kJ_per_mol": 62, "log10_of_the_prefactor_of_exp(−ΔH/RT)_per_s": 17.2}}, "300 °C": {"log10_of_the_rate_per_s": {"ωB97M-V": 11.6, "PBE0-D3(BJ)": 9.6, "r²SCAN-D4": 8.7, "ωB97M(2)": 10.0, "CCSD(T)": 10.4}, "spread_across_methods_in_powers_of_ten": 2.9, "in_ωB97M-V": {"set_by": "the products' parting", "ΔH_kJ_per_mol": 61, "log10_of_the_prefactor_of_exp(−ΔH/RT)_per_s": 17.1}}, "400 °C": {"log10_of_the_rate_per_s": {"ωB97M-V": 12.4, "PBE0-D3(BJ)": 10.7, "r²SCAN-D4": 9.9, "ωB97M(2)": 11.0, "CCSD(T)": 11.3}, "spread_across_methods_in_powers_of_ten": 2.4, "in_ωB97M-V": {"set_by": "the products' parting", "ΔH_kJ_per_mol": 60, "log10_of_the_prefactor_of_exp(−ΔH/RT)_per_s": 17.0}}}, "species": [{"species": "W(C2Me2)(CO)5", "name": "(2-butyne)pentacarbonyltungsten", "formula": "C9H6O5W", "spin": "singlet", "spins_tried": ["singlet", "triplet", "quintet"], "starts_relaxed": {"by the learned potential": 34, "by DFT, until clearly higher": 3}, "in_PBE0-D3(BJ)": {"bonds_to_the_centre": [{"ligand": "C2Me2", "count": 1, "binds": "by 2 of its 2 possible donor atoms", "distances_Å": {"W–C": [2.426, 2.426]}, "sum_of_those_bonds'_orders": 0.5, "ligand's_intrinsic_charge_e": 0.04}, {"ligand": "CO", "count": 4, "distances_Å": {"W–C": 2.038}, "bond_order": 0.84, "relaxed_force_constant_N_per_m": 244, "ligand's_intrinsic_charge_e": -0.06}, {"ligand": "CO", "count": 1, "distances_Å": {"W–C": 1.987}, "bond_order": 1.03, "relaxed_force_constant_N_per_m": 307, "ligand's_intrinsic_charge_e": -0.06}], "angles_degrees": {"C–W–C": [88, 89, 91, 175, 178], "C–W–C2Me2": [91, 92, 180]}, "centre's_charge_e": {"intrinsic": 0.27, "Bader": 1.52}, "dipole_moment_D": 4.57, "highest_filled_level_eV": -6.07, "orbital_gap_eV": 4.4, "zero_point_energy_kJ_per_mol": 335.7, "entropy_at_298_K_J_per_mol_K": 572, "strongest_harmonic_infrared_bands_[cm⁻¹,km/mol]": [[397, 111], [601, 102], [1044, 72], [2056, 5418], [2173, 193]], "atoms_Å": "W 0.000 0.000 0.000; C -0.309 2.984 -1.731; C -0.443 2.348 -0.423; C -0.650 2.203 0.781; C -1.010 2.510 2.163; H -0.989 2.539 -2.458; H 0.705 2.877 -2.119; H -0.537 4.049 -1.648; H -1.289 3.562 2.246; H -1.852 1.900 2.495; H -0.176 2.318 2.840; C -0.981 -0.181 -1.778; O -1.523 -0.326 -2.772; C -1.723 -0.522 0.958; O -2.680 -0.842 1.490; C 1.738 0.460 -0.963; O 2.717 0.689 -1.502; C 0.462 -1.926 -0.151; O 0.729 -3.038 -0.239; C 1.019 0.020 1.765; O 1.603 -0.009 2.746"}}, {"species": "W(C2Me2)(CO)4", "name": "(2-butyne)tetracarbonyltungsten", "formula": "C8H6O4W", "spin": "singlet", "spins_tried": ["singlet", "triplet", "quintet"], "starts_relaxed": {"by the learned potential": 38, "by DFT, until clearly higher": 4}, "in_PBE0-D3(BJ)": {"bonds_to_the_centre": [{"ligand": "C2Me2", "count": 1, "binds": "by 2 of its 2 possible donor atoms", "distances_Å": {"W–C": [2.096, 2.096]}, "sum_of_those_bonds'_orders": 1.23, "ligand's_intrinsic_charge_e": -0.21}, {"ligand": "CO", "count": 2, "distances_Å": {"W–C": 1.988}, "bond_order": 1.04, "relaxed_force_constant_N_per_m": 291, "ligand's_intrinsic_charge_e": -0.1}, {"ligand": "CO", "count": 2, "distances_Å": {"W–C": 2.039}, "bond_order": 0.79, "relaxed_force_constant_N_per_m": 248, "ligand's_intrinsic_charge_e": -0.04}], "angles_degrees": {"C–W–C": [84, 100, 162], "C–W–C2Me2": [99, 130]}, "centre's_charge_e": {"intrinsic": 0.49, "Bader": 1.59}, "dipole_moment_D": 4.18, "highest_filled_level_eV": -6.11, "orbital_gap_eV": 4.02, "zero_point_energy_kJ_per_mol": 314.4, "entropy_at_298_K_J_per_mol_K": 519, "strongest_harmonic_infrared_bands_[cm⁻¹,km/mol]": [[2036, 1698], [2072, 310], [2085, 1859], [2161, 346], [3046, 50]], "atoms_Å": "W 0.000 0.000 0.000; C -0.178 -1.277 3.159; C 0.202 -1.154 1.738; C 0.886 -1.725 0.795; C 1.750 -2.885 0.502; H -1.263 -1.333 3.261; H 0.146 -0.397 3.719; H 0.263 -2.164 3.618; H 1.321 -3.489 -0.299; H 1.886 -3.518 1.382; H 2.731 -2.554 0.156; C 0.871 1.737 -0.420; O 1.453 2.711 -0.587; C -1.148 1.113 1.264; O -1.789 1.734 1.972; C 0.977 -0.659 -1.664; O 1.523 -1.029 -2.592; C -1.572 0.117 -1.212; O -2.509 0.083 -1.871"}}, {"species": "CO", "name": "carbon monoxide", "formula": "CO", "smiles": "[C-]#[O+]", "spin": "singlet"}], "run_times": ["search over shapes, conformers and spins, with the learned potential OrbMol-v2, 3 runs (2 to 21 atoms): 11 to 308 s each on 4 vCPUs (AMD EPYC, Intel Xeon).", "PBE0-D3(BJ) relaxations and vibrations, in the DFT code, 2 runs (19 to 21 atoms): 1,261 to 1,368 s each on 16 vCPUs (AMD EPYC, Intel Xeon).", "single points in four functionals, with PBE0's charges and bond orders, in the DFT code, 2 runs (19 to 21 atoms): 208 to 210 s each on 16 vCPUs (AMD EPYC).", "PBE0-D3(BJ) relaxations and vibrations, in the DFT code (2 atoms): 6 s on 4 vCPUs (AMD EPYC).", "single points in four functionals, with PBE0's charges and bond orders, in the DFT code (2 atoms): 9 s on 4 vCPUs (AMD EPYC).", "PBE0 single points without and with spin–orbit coupling, in the DFT code, 2 runs (19 to 21 atoms): 38 to 56 s each on 8 vCPUs (AMD EPYC).", "CCSD(T) in a triple-zeta basis, and MP2 in a quadruple-zeta one, in the DFT code (21 atoms): 68 s on one H100.", "CCSD(T) in a triple-zeta basis, and MP2 in a quadruple-zeta one, in the DFT code (19 atoms): 37 s on one H200.", "PBE0 single points without and with spin–orbit coupling, in the DFT code (2 atoms): 3 s on 4 vCPUs (AMD EPYC).", "CCSD(T) in a triple-zeta basis, and MP2 in a quadruple-zeta one, in the DFT code (2 atoms): 3 s on 4 vCPUs (AMD EPYC).", "PBE0-D3(BJ) single points of the two unrelaxed fragments, in the DFT code (19 atoms): 83 s on 8 vCPUs (AMD EPYC)."]}